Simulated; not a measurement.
{"formula": "CsTmZnTe3", "space_group": "Cmcm", "property": "large polarons", "method": {"name": "r²SCAN+rVV10, by Fröhlich's model and Feynman's solution of it, from the band masses, the Born charges and the vibrations at Γ, with the response to a field in r²SCAN", "program": "our DFT code", "known_error": "In our tests on six simple semiconductors and halides, the electrons' coupling lay within 20% of the value that follows from measurements in five (listed by Devreese, arXiv:cond-mat/0004497) and was half of it in CuCl (whose measured phonon we took from memory), and holes, edges of d or f bands and compounds of Pb, Bi or Po weren't tested; none of those tests used our PAW files with 4f in the core."}, "notes": ["Spin–orbit coupling is left out. Where an edge is made of the levels of Te, other than s levels, it can change that carrier's mass severalfold, and the other values change with the mass.", "With 4f held in the core, the band edges are those of the other electrons, and the real crystal may have a 4f level between them.", "Masses are in electron masses, at the polar phonons' energy from each band edge, and α is the Fröhlich coupling. The model leaves out short-range forces, which can trap a carrier whatever its α.", "Here k is in the reciprocal vectors of the cell that is given.", "The remaining notes are on the crystal's structure and ground state.", "Tm is calculated as trivalent, with its 4f electrons held in the core, so their moment and levels are left out. Its PAW file is pslibrary's, regenerated with an added f projector that was set by agreement with VASP.", "Tm's empty 4f level may really lie below the conduction band, and narrow the gap.", "The gap in r²SCAN+rVV10 is typically 20 to 30% too narrow, by our tests.", "With spin–orbit coupling a gap in r²SCAN+rVV10 is usually too narrow, so it needn't be nearer the real one than the gap without.", "The ground state's values with spin–orbit coupling are our DFT code's without it, plus the changes that VASP finds in r²SCAN, since our DFT code can't add it with our PAW files that hold 4f electrons in the core."], "caution": "Some of these results are doubtful; see the notes after them.", "structure": {"cell": {"a": 4.346, "b": 16.742, "c": 11.509}, "sites": [["Cs", "4c", 0, 0.2549, 0.25], ["Tm", "4a", 0, 0, 0], ["Zn", "4c", 0, 0.5401, 0.25], ["Te", "4c", 0, 0.9419, 0.25], ["Te", "8f", 0, 0.3784, 0.5547]], "relaxed_in": "r²SCAN+rVV10", "starting_structure": "a measured one from the Crystallography Open Database"}, "values": {"electron_frohlich_coupling": null, "electron_polaron_binding_meV": null, "electron_polaron_mass_m_e": null, "hole_frohlich_coupling": 1.58, "hole_polaron_binding_meV": 26, "hole_polaron_mass_m_e": 0.57, "mean_longitudinal_polar_phonon_meV": 17}, "ground_state": {"method": "r²SCAN+rVV10", "program": "our DFT code", "energy_above_hull_meV_per_atom": 0, "magnetic_order_without_4f_moments": "none"}, "notes_on_the_results": {"notes": ["ε∞ is 6.08 and ε₀ is 11.3, and 1/ε∞ − 1/ε₀, as a mean over directions, is 0.0745. The longitudinal polar modes that screen most lie between 9 and 24 meV.", "Electrons, at Γ: the conductivity mass is 0.44, and α uses ⟨√m⟩² = 0.56. Summed over the polar modes, α is 1.62, and with a mean phonon of 16 meV the length √(ħ/2mω) is 20.4 Å. The polaron is bound by 27.2 meV, and its mass is 0.65. With the band's anisotropy, the coupling is taken to add to the polaron's mass as α = 2.01 would in a round band. By direction and band, the masses run from about 0.21 to 1.8 or more, so one mass stands for them only roughly. None of these numbers for the electrons counts as a value, since in r²SCAN+rVV10 another valley at the zone-boundary point k = (0, 1, 0), or a flat stretch of the band, lies within 0.05 eV of their edge, and the model leaves that out.", "Holes, at Γ: the conductivity mass is 0.37, and α uses ⟨√m⟩² = 0.53. Summed over the polar modes, α is 1.58, and with a mean phonon of 16 meV the length √(ħ/2mω) is 21.0 Å. The polaron is bound by 26.5 meV, and its mass is 0.57. With the band's anisotropy, the coupling is taken to add to the polaron's mass as α = 2.24 would in a round band. By direction and band, the masses run from about 0.15 to 1.8 or more, so one mass stands for them only roughly.", "The remaining notes are on the crystal's structure and ground state.", "The ground state's band edges weren't searched for again with spin–orbit coupling, so its gap with that may be too wide."]}, "run_times": {"this_property": ["Our DFT code, r²SCAN+rVV10 finite-difference Γ-point phonons with their ground state (12 atoms, 48 k-points): 6.3 min on 16 vCPUs (AMD EPYC).", "Our DFT code, r²SCAN DFPT permittivity and Born charges with their ground state (12 atoms, 48 k-points, 768-point k-mesh for the field's response in a reduced basis): 4.7 min on 16 vCPUs (AMD EPYC).", "Our DFT code, r²SCAN+rVV10 single point with band energies (12 atoms, 24 k-points, bands at 56 k-points): 14 s on 16 vCPUs (AMD EPYC).", "Our DFT code, r²SCAN+rVV10 single point with band energies, 2 runs (12 atoms, 24 k-points, bands at 4 k-points): 10 to 28 s each on 4 vCPUs.", "Together these used 3.0 vCPU-hours."]}}